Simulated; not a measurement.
{"formula": "SnS2", "space_group": "P-3m1", "property": "point defect", "of": {"defect": "Er on Sn's site"}, "method": {"name": "r²SCAN+rVV10 supercell at one k-point, searched from several starting structures in PBEsol, corrected for its size, and set against HSE06's band edges, with the 4f electrons of Er held in the core, as many as Er³⁺ has", "program": "VASP 6.6.1, with our DFT code for the band edges and the permittivity, and pydefect 0.10.1 for the correction", "known_error": "This sort of defect wasn't checked systematically, but donors' levels deeper than 0.1 eV were 0.4 eV from measured ones on average, and anion vacancies' 0.6 eV; any level at which the 4f shell of Er gains or loses an electron is missing, and so is any charge that needs one; formation energies were 0.5 eV off for Schottky and Frenkel pairs, nearly all in halides, and a like calculation of neutral oxygen vacancies was 0.8 eV off."}, "notes": ["Charges from +1 to −1 were calculated, in a supercell of 54 atoms whose images lie 11.0 Å apart. There, at one mean-value k-point, away from Γ, VASP relaxed eight defect structures with PBEsol, and then, with r²SCAN+rVV10, the best at each charge that the defect held. A relaxation stops, often at its first step in the second functional, once it is predicted to gain under 4 meV more in the first or 8 meV in the second, and that gain is counted. One that runs out of steps may have up to 50 meV left. The size correction (after Kumagai and Oba) uses a static permittivity of 5.6 to 17.0 by axis.", "The 4f electrons of Er are held in the core, so any band edge, level or trapping that they would bring is left out.", "The remaining notes are on the crystal's structure and ground state.", "The gap in r²SCAN+rVV10 is typically 20 to 30% too narrow, by our tests."], "caution": "Some of these results are doubtful; see the notes after them.", "values": {"host_band_gap_eV": 2.32, "stable_charges": [1, 0, -1], "transition_levels": [{"charges": "+1/0", "above_valence_band_eV": 0.03, "below_conduction_band_eV": 2.29}, {"charges": "0/-1", "above_valence_band_eV": 0.55, "below_conduction_band_eV": 1.77}], "formation_energy_with_fermi_level_at_valence_band_top_eV": {"+1": 1.86, "0": 1.88, "-1": 2.43}, "formation_energy_with_fermi_level_in_mid_gap_eV": 1.27, "growth_for_these_energies": {"favours_the_defect": "most", "chemical_potentials_from_elements_at_0_K_eV": {"Er": -6.0, "Sn": -1.49}, "in_equilibrium_with": ["solid ErS₂ from the Materials Project"]}, "unpaired_electrons_outside_4f_shells": {"+1": 0, "0": 1, "-1": 0}}, "structure": {"cell": {"a": 3.661, "c": 5.965}, "sites": [["Sn", "1a", 0, 0, 0], ["S", "2d", "1/3", "2/3", 0.2455]], "relaxed_in": "r²SCAN+rVV10", "starting_structure": "a measured one from the Crystallography Open Database"}, "ground_state": {"method": "r²SCAN+rVV10", "program": "our DFT code", "energy_above_hull_meV_per_atom": 0, "magnetic_order": "none"}, "notes_on_the_results": {"notes": ["Aligned by the mean electrostatic potential, HSE06's valence-band top lies 0.39 eV below r²SCAN+rVV10's, and its conduction-band bottom 0.19 eV above r²SCAN+rVV10's, whose gap is 1.74 eV with the supercell's settings. These values leave out spin–orbit coupling, which hardly changes the ground state's gap. Unless it is said below, a deep level stays put while those edges move, so its depth changes by that edge's shift.", "At a charge of −1, it has 6 S at 2.69 Å, where Sn had 6 S at 2.57 Å. At a charge of 0, with one unpaired electron and 63% of the atoms' spin on six S, it has 6 S at 2.67 Å, where Sn had 6 S at 2.57 Å. At a charge of +1, it has 6 S at 2.53 to 2.73 Å, where Sn had 6 S at 2.57 Å, and lies 0.4 Å off the site, and 2 S atoms have moved 0.7 Å off their sites.", "The following capture's numbers are only for information, and aren't settled, since its level may in truth be shallow. At a charge of 0 the defect can capture an electron from the conduction-band bottom, which frees 1.77 eV. The atoms then move, by 1.2 amu^½ Å in mass-weighted distance, and give 0.21 eV to phonons, so the emission peaks at 1.56 eV. Of that relaxation, 0.14 eV is the correction for the cell's size, mostly for the ions' polarisation beyond it. The motion and its forces are only those within the cell. They relax too little within the cell for the phonons' energy to be told from noise, but by a classical estimate the band is 0.25 eV wide at half its height at 300 K. As it came, that energy is 28 meV, for a Huang–Rhys factor of 7.6, which is only for information. The two states' parabolas cross 2.9 eV up, which is the classical barrier to capture without light. Any error in HSE06's gap passes into these energies.", "The level (+1/0) lies inside r²SCAN's own valence band, and would leave the gap if it moved with that edge to HSE06's. The depth of the level (0/−1) is nearly all the valence-band top's move to HSE06's and the size correction, so it may in truth be shallow. The level (+1/0) lies so near the valence-band top that the charge +1 may not be stable. This Er has no valence electron left to give once the defect's charge is −1, so at +1 the further holes are on the host's atoms, some of which may have formed a new bond. Only the nearest neighbours are listed, so longer bonds may be left out."]}, "run_times": {"this_property": ["Our DFT code, r²SCAN single point, 2 runs (3 atoms): 3 s (196 k-points) and 4 s (700 k-points) on 4 vCPUs.", "Our DFT code, r²SCAN single point with band energies, 4 runs (3 atoms): from 3 s (196 k-points, bands at 32 k-points) to 7 s (288 k-points, bands at 4 k-points) on 4 vCPUs, summing to 18 s.", "Our DFT code, HSE06 single point with band energies (3 atoms, 196 k-points, bands at 3 k-points): 13 s on 16 vCPUs (AMD EPYC).", "Our DFT code, r²SCAN DFPT Γ-point phonons, permittivity and Born charges with their ground state (3 atoms, 243 k-points, further k-points of its own for the field's response): 20 s on 4 vCPUs (AMD EPYC).", "pydefect, finite-size charge corrections, 13 runs: 2 to 6 s each on 4 vCPUs, summing to 41 s.", "Its runs, timed or not, include those on the perfect crystal, and any on an element, but not those behind its hull of competing phases."]}}